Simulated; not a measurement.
{"formula": "Sr2CuAgAs2", "space_group": "P-6m2", "property": "band gap under pressure", "method": {"name": "r²SCAN, from cells of slightly less and more volume with the shape and atoms relaxed, at 0 K", "program": "dft", "known_error": "In our tests of r²SCAN on nine mostly stiff crystals without moments, the gap's dE/d ln V was on average 1.0 eV from the measured one and its dE/dP 7 meV per GPa, though a soft crystal's error per GPa can be many times that."}, "caution": "The crystal's structure or ground state is in some doubt; see the notes after the results.", "values": {"gap_slope_with_pressure_meV_per_GPa": 63.9, "gap_slope_with_log_volume_eV": -3.6, "least_direct_gap_slope_with_log_volume_eV": -3.6, "hydrostatic_bulk_modulus_GPa": 56.4}, "structure": {"cell": {"a": 4.407, "c": 8.458}, "sites": [["Sr", "2g", 0, 0, 0.2474], ["Cu", "1c", "1/3", "2/3", 0], ["Ag", "1f", "2/3", "1/3", 0.5], ["As", "1d", "1/3", "2/3", 0.5], ["As", "1e", "2/3", "1/3", 0]], "relaxed_in": "r²SCAN", "starting_structure": "a calculated one from the Open Quantum Materials Database"}, "ground_state": {"method": "r²SCAN", "program": "dft", "energy_above_hull_meV_per_atom": 26, "band_gap_eV": 0.21, "magnetic_order": "none"}, "notes_on_the_results": {"notes": ["With 1% less and more volume (steps of 0.01 in ln V), and the shape and atoms relaxed, the pressure changes by +0.58 and −0.55 GPa, which is a bulk modulus of 56.4 GPa. Each 1% of volume changes a by 0.23% and c by 0.53%.", "The r²SCAN gap changes by +35 meV when squeezed and by −37 meV when stretched, so dE/d ln V is −3.60 eV and dE/dP is 63.9 meV per GPa.", "The gap stays direct, so the least direct gap has nearly the same slope.", "The remaining notes are on the crystal's structure and ground state.", "In r²SCAN, a gap as narrow as this crystal's is often half the real one, or less."]}, "run_times": {"this_property": ["r²SCAN relaxation in a fixed cell, 5 runs (6 atoms, 405 k-points): from 13 s (1 step) to 16 s (2 steps) on 4 vCPUs (AMD EPYC), summing to 69 s.", "r²SCAN single point with band energies, 2 runs (6 atoms, 196 k-points, bands at 90 k-points): 16 s each on 4 vCPUs (AMD EPYC).", "Together these used 6.7 vCPU-minutes."]}}